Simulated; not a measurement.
{"material": "Hf₂Si on CdSe(0001)", "family": "metallic compounds on III–V and II–VI semiconductors", "design": {"semiconductor": "CdSe", "face": "(0001)", "contact": "Hf2Si"}, "name": "Hf₂Si on CdSe(0001)", "semiconductor": "CdSe", "semiconductor_face": "(0001)", "contact": "Hf2Si", "contact_structure": "CuAl₂ type", "contact_space_group": "I4/mcm", "spin": "none, so any magnetic order is left out", "terminating_element": null, "segregated_element": null, "method": "Periodic cells of alternating semiconductor and contact, each with two interfaces and its own orientation of the contact, which takes the strain. The learned potential PET-MAD chose each cell's endings and arrangement. Our DFT code then relaxed all but the semiconductor's middle in r²SCAN (PAW, 480 eV). A barrier joins r²SCAN's Fermi level to the bulk's HSE06 band edges through the electrostatic potential in that middle, with spin–orbit coupling in the valence edge. It is the named face's, and the interface energy is the mean of that face's and the opposite one's. The interface energy is against the bulk semiconductor and the strained contact, whose strain energy is the learned potential's, at the chemical potentials given, which are in the middle of any range that is left free, and against the pure element for any added atoms. That with no reservoir has each cell at the potentials that favour it least, of those that the two crystals allow. A relaxation has settled once its forces are under 0.12 eV/Å and the next step promises under 0.03 eV, or once they are under 0.35 eV/Å and two steps have gained under 0.03 eV.", "check_against_measurements": {"summary": "This method failed its comparison with measurements on such contacts. Against 47 published barriers of cleanly laid contacts on III–V crystals, nearly all pure metals and two on an antimony-covered face, it was 0.30 eV off (root mean square), and 0.19 eV too low on average. The difference between two contacts on one crystal was 0.22 eV off, which is worse than the 0.17 eV of predicting none, though the difference between two semiconductors under one metal did beat that. These compounds, the ordered alloys and interface energies are unchecked. So these values are this method's, and aren't known to be a real contact's.", "properties": {}}, "notes": ["with one cell, the barrier is that of the arrangement found, and another search could give a different one", "on this polar face the barrier is rough, as the potential's slope in the semiconductor's middle is followed in a straight line to the face", "every interface is clean and at 0 K; the search lets the outer 3 to 4 Å of each crystal mix, which for a reactive metal can take up most or all of the contact, as that may be only 11 Å thick", "the search is short and can miss the lowest arrangement, and the barriers have no image lowering or band bending", "the k-mesh is shifted to leave out the zone's centre, so states at a band's very edge aren't sampled; a negative barrier means that the Fermi level lies in the band, and its size is rough", "VASP supplied the band edges' small steps from the k-mesh to the true extrema, and the spin–orbit shift", "the search could add or remove outer atoms, so the element that meets the contact needn't be the one that usually ends this face", "the comparison with measurements above has no II–VI crystal; in a separate one, electron barriers on ZnS, ZnTe and CdTe were nearly 0.4 eV too low"], "caution": "Some of these results are doubtful; see the notes after them.", "electron_barrier_eV": -0.57, "hole_barrier_eV": 1.98, "hse06_band_gap_eV": 1.41, "interface_energy_J_per_m2": 0.08, "interface_energy_with_no_reservoir_J_per_m2": 1.63, "values_are": "means over the cells", "cells_without_a_result": 0, "barrier_standard_error_eV": 0.14, "barrier_standard_error_is": "from the 0.14 eV by which such a contact's cells usually scatter", "chemical_potentials_against_the_elements_eV": {"Cd": -0.76, "Se": -0.76, "Hf": -0.59, "Si": -1.18}, "cells": [{"contact_face": "(110)", "contact_strains_percent": [-2.9, -6.3], "area_angstrom2": 65.4, "formula": "Cd27Hf35Se35Si12", "electron_barrier_eV": -0.57, "hole_barrier_eV": 1.98, "interface_energy_J_per_m2": 0.08, "rough_electron_barrier_at_the_opposite_face_eV": 0.49, "depth_of_the_deepest_atom_whose_bonding_differs_from_the_bulks_angstrom": 3.6, "k_mesh": [4, 4, 1], "largest_force_eV_per_angstrom": 0.105, "relaxation_settled": true, "thickest_mixed_layer_angstrom": 0.8, "contact_atoms": 47, "contact_atoms_over_3.6_angstrom_from_the_semiconductors": 29, "structure_from_the_learned_potential": {"lattice_angstrom": [[8.692, 0.0, 0.0], [-4.346, 7.528, 0.0], [-3.864, -3.45, 39.472]], "species": ["Hf", "Hf", "Hf", "Hf", "Hf", "Hf", "Hf", "Hf", "Hf", "Hf", "Hf", "Hf", "Se", "Se", "Se", "Se", "Se", "Cd", "Cd", "Cd", "Se", "Se", "Se", "Se", "Cd", "Cd", "Cd", "Cd", "Se", "Se", "Se", "Se", "Cd", "Cd", "Cd", "Cd", "Se", "Se", "Se", "Se", "Cd", "Cd", "Cd", "Cd", "Se", "Se", "Se", "Se", "Cd", "Cd", "Cd", "Cd", "Se", "Se", "Se", "Se", "Cd", "Cd", "Cd", "Cd", "Se", "Se", "Se", "Se", "Cd", "Cd", "Cd", "Cd", "Se", "Se", "Se", "Se", "Se", "Hf", "Hf", "Se", "Hf", "Hf", "Hf", "Hf", "Hf", "Hf", "Hf", "Hf", "Hf", "Si", "Si", "Si", "Si", "Si", "Si", "Hf", "Hf", "Hf", "Hf", "Hf", "Hf", "Hf", "Hf", "Hf", "Hf", "Hf", "Hf", "Si", "Si", "Si", "Si", "Si", "Si"], "cartesian_positions_angstrom": [[4.275, 7.441, -17.147], [4.269, 2.433, -17.109], [-0.062, 4.926, -17.141], [2.857, 4.937, -15.886], [1.338, 7.419, -15.88], [1.353, 2.412, -15.927], [-1.474, 7.475, -15.916], [5.727, 4.901, -15.59], [7.152, 2.45, -15.576], [4.209, 7.403, -14.204], [4.14, 2.356, -14.155], [0.003, 4.975, -14.214], [3.825, 4.904, -13.398], [1.816, 8.283, -13.399], [9.217, 2.329, -13.465], [6.712, 6.784, -13.446], [0.508, 5.235, -11.741], [2.455, 3.259, -11.438], [3.932, 0.859, -11.439], [6.714, 3.849, -12.205], [0.029, 0.025, -9.657], [2.189, 3.752, -8.914], [-0.007, 7.53, -9.049], [6.486, 3.749, -9.544], [2.366, 6.387, -8.445], [4.453, 2.538, -8.353], [-2.336, 6.29, -8.455], [-0.082, 2.371, -8.448], [2.173, 6.273, -5.757], [4.346, 2.509, -5.757], [-2.173, 6.273, -5.757], [0.0, 2.509, -5.757], [0.0, 0.0, -4.877], [6.519, 3.764, -4.877], [0.0, 7.528, -4.877], [2.173, 3.764, -4.877], [0.0, 0.0, -2.212], [6.519, 3.764, -2.212], [0.0, 7.528, -2.212], [2.173, 3.764, -2.212], [2.173, 6.273, -1.332], [4.346, 2.509, -1.332], [-2.173, 6.273, -1.332], [0.0, 2.509, -1.332], [2.173, 6.273, 1.332], [4.346, 2.509, 1.332], [-2.173, 6.273, 1.332], [0.0, 2.509, 1.332], [0.0, 0.0, 2.212], [6.519, 3.764, 2.212], [0.0, 7.528, 2.212], [2.173, 3.764, 2.212], [0.0, 0.0, 4.877], [6.519, 3.764, 4.877], [0.0, 7.528, 4.877], [2.173, 3.764, 4.877], [2.173, 6.273, 5.757], [4.346, 2.509, 5.757], [-2.173, 6.273, 5.757], [0.0, 2.509, 5.757], [2.376, 6.316, 8.414], [4.344, 2.415, 8.478], [-2.268, 6.326, 8.466], [0.033, 2.568, 8.413], [-2.188, 3.791, 9.039], [0.08, 7.336, 9.087], [2.215, 3.81, 9.261], [0.109, 0.196, 9.696], [1.893, 1.627, 11.509], [-0.11, 6.392, 11.799], [-1.994, 3.419, 11.805], [7.018, 0.374, 11.856], [3.046, 4.693, 11.839], [4.664, 1.573, 12.426], [0.587, 3.889, 12.502], [-3.282, 6.45, 13.192], [1.921, 6.458, 13.99], [-1.023, 1.539, 14.134], [1.816, 1.449, 14.206], [6.161, 4.024, 14.27], [3.379, 3.953, 14.291], [-0.904, 6.503, 14.283], [4.758, 1.484, 15.429], [0.427, 3.976, 15.466], [4.751, 6.499, 15.712], [2.587, 2.713, 16.549], [-1.737, 5.242, 16.57], [6.912, 0.231, 16.458], [2.604, 0.233, 16.562], [6.934, 2.73, 16.522], [2.564, 5.247, 16.518], [0.406, 1.479, 17.465], [4.758, 3.983, 17.468], [0.42, 6.507, 17.478], [-2.528, 6.506, 18.949], [6.157, 1.479, 18.894], [1.809, 3.981, 18.916], [3.355, 1.473, 18.957], [-0.984, 3.99, 18.927], [3.361, 6.505, 18.872], [0.402, 6.512, 20.364], [0.421, 1.475, 20.361], [4.76, 3.988, 20.375], [2.583, 0.224, 21.404], [6.94, 2.734, 21.271], [2.586, 5.25, 21.247], [-1.754, 5.268, 21.339], [6.939, 0.229, 21.256], [2.574, 2.713, 21.33]]}, "structure_relaxed_in_r2scan": {"lattice_angstrom": [[8.692, 0.0, 0.0], [-4.346, 7.528, 0.0], [-3.881, -3.452, 39.477]], "species": ["Hf", "Hf", "Hf", "Hf", "Hf", "Hf", "Hf", "Hf", "Hf", "Hf", "Hf", "Hf", "Se", "Se", "Se", "Se", "Se", "Cd", "Cd", "Cd", "Se", "Se", "Se", "Se", "Cd", "Cd", "Cd", "Cd", "Se", "Se", "Se", "Se", "Cd", "Cd", "Cd", "Cd", "Se", "Se", "Se", "Se", "Cd", "Cd", "Cd", "Cd", "Se", "Se", "Se", "Se", "Cd", "Cd", "Cd", "Cd", "Se", "Se", "Se", "Se", "Cd", "Cd", "Cd", "Cd", "Se", "Se", "Se", "Se", "Cd", "Cd", "Cd", "Cd", "Se", "Se", "Se", "Se", "Se", "Hf", "Hf", "Se", "Hf", "Hf", "Hf", "Hf", "Hf", "Hf", "Hf", "Hf", "Hf", "Si", "Si", "Si", "Si", "Si", "Si", "Hf", "Hf", "Hf", "Hf", "Hf", "Hf", "Hf", "Hf", "Hf", "Hf", "Hf", "Hf", "Si", "Si", "Si", "Si", "Si", "Si"], "cartesian_positions_angstrom": [[4.288, 7.449, -17.18], [4.286, 2.446, -17.152], [-0.045, 4.933, -17.167], [2.887, 4.944, -15.901], [1.358, 7.435, -15.893], [1.354, 2.412, -15.946], [-1.461, 7.487, -15.937], [5.739, 4.915, -15.67], [7.192, 2.461, -15.678], [4.225, 7.413, -14.225], [4.17, 2.379, -14.189], [0.031, 4.973, -14.243], [3.846, 4.906, -13.417], [1.816, 8.294, -13.424], [9.167, 2.343, -13.498], [6.708, 6.737, -13.486], [0.518, 5.263, -11.765], [2.406, 3.275, -11.457], [3.89, 0.827, -11.452], [6.69, 3.826, -12.287], [-0.0, 0.005, -9.61], [2.195, 3.72, -8.895], [-0.036, 7.533, -9.024], [6.505, 3.749, -9.554], [2.309, 6.354, -8.467], [4.482, 2.545, -8.36], [-2.349, 6.268, -8.455], [-0.092, 2.372, -8.453], [2.173, 6.273, -5.757], [4.346, 2.509, -5.757], [-2.173, 6.273, -5.757], [0.0, 2.509, -5.757], [0.0, 0.0, -4.877], [6.519, 3.764, -4.877], [0.0, 7.528, -4.877], [2.173, 3.764, -4.877], [0.0, 0.0, -2.212], [6.519, 3.764, -2.212], [0.0, 7.528, -2.212], [2.173, 3.764, -2.212], [2.173, 6.273, -1.332], [4.346, 2.509, -1.332], [-2.173, 6.273, -1.332], [0.0, 2.509, -1.332], [2.173, 6.273, 1.332], [4.346, 2.509, 1.332], [-2.173, 6.273, 1.332], [0.0, 2.509, 1.332], [0.0, 0.0, 2.212], [6.519, 3.764, 2.212], [0.0, 7.528, 2.212], [2.173, 3.764, 2.212], [0.0, 0.0, 4.877], [6.519, 3.764, 4.877], [0.0, 7.528, 4.877], [2.173, 3.764, 4.877], [2.173, 6.273, 5.757], [4.346, 2.509, 5.757], [-2.173, 6.273, 5.757], [0.0, 2.509, 5.757], [2.421, 6.267, 8.41], [4.395, 2.361, 8.458], [-2.249, 6.326, 8.445], [0.041, 2.591, 8.404], [-2.184, 3.796, 9.081], [0.12, 7.276, 9.106], [2.28, 3.746, 9.284], [0.127, 0.211, 9.68], [1.939, 1.649, 11.434], [-0.101, 6.368, 11.808], [-2.097, 3.44, 11.822], [7.034, 0.397, 11.845], [3.004, 4.729, 11.901], [4.61, 1.521, 12.43], [0.563, 3.861, 12.511], [-3.294, 6.573, 13.192], [1.888, 6.475, 14.054], [-1.048, 1.495, 14.141], [1.849, 1.485, 14.202], [6.142, 4.066, 14.291], [3.376, 3.996, 14.324], [-0.924, 6.487, 14.314], [4.758, 1.492, 15.472], [0.419, 3.987, 15.524], [4.738, 6.508, 15.728], [2.583, 2.723, 16.564], [-1.754, 5.258, 16.604], [6.907, 0.235, 16.503], [2.596, 0.244, 16.572], [6.929, 2.737, 16.514], [2.556, 5.262, 16.531], [0.397, 1.491, 17.445], [4.75, 3.992, 17.449], [0.413, 6.506, 17.466], [-2.54, 6.525, 18.954], [6.149, 1.503, 18.908], [1.806, 4.0, 18.916], [3.352, 1.477, 18.954], [-0.99, 3.986, 18.924], [3.354, 6.503, 18.878], [0.402, 6.51, 20.376], [0.415, 1.491, 20.375], [4.757, 3.999, 20.379], [2.581, 0.235, 21.38], [6.93, 2.739, 21.28], [2.585, 5.262, 21.25], [-1.762, 5.276, 21.318], [6.933, 0.236, 21.248], [2.576, 2.72, 21.316]]}}], "notes_on_the_results": {"notes": ["in cell 1 the two interfaces together are rich in the semiconductor's anions, as the search could choose among a face's endings and add atoms; a real contact with fewer to draw on could have another barrier", "at electron barriers under 0.16 eV the Fermi level is inside r²SCAN's own conduction band, whose electrons may hold the barrier up", "the search could add or remove atoms at the chemical potentials given, as if from a reservoir, and the interface energy includes what that gained; had the two crystals been their only source, with pure elements left over, the same cells would give 1.63 J/m², or less if those elements reacted in turn", "the calculated gap is 0.2 to 0.4 eV narrower than the measured one"]}, "run_times": ["structure search with the learned potential PET-MAD (109 atoms): 942 s on 16 vCPUs (AMD EPYC).", "r²SCAN relaxation in our DFT code (109 atoms): 256 s on 16 vCPUs (AMD EPYC).", "r²SCAN single point in our DFT code (109 atoms): 1,052 s on 16 vCPUs (AMD EPYC)."]}